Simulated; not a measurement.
{"material": "amorphous SiO₂/largely crystalline HfO₂ with an oxide layer of 75% Ti and 25% Te", "family": "dipole layers between amorphous silica and largely crystalline hafnia", "design": {"dopant": "Ti", "codopant": "Te", "share": 25}, "added_cations_1e14_per_cm2": {"Te": 1.81, "Ti": 5.44}, "method": "Learned potentials made this structure. NEP89 quenched the two films, and PET-MAD relaxed them, and then, with every mass set to 25 u, melted the middle of the stack at 5000 K, held it at 3200 K for 4.5 ps, cooled it to 1400 K in 9 ps and then to 100 K, and relaxed it. r²SCAN at 500 eV (PAW, Γ point, dipole correction) then relaxed it for up to 12 steps, towards 0.12 eV/Å. Atoms tagged 0 stayed where the potentials put them, and those tagged 2 moved as one body. The undoped stacks' and crystalline oxides' values were calculated beforehand in the DFT code, with the same PAW files. A threshold shift is the vacuum step of a blank, which is the same stack with a layer of HfO₂, less this stack's.", "check_against_measurements": "This method missed its check: for six elements, differences between mean shifts were 0.32 V off, where 0.25 was allowed and predicting no change gives 0.44. That supports a large change's direction, and not its size. The other quantities are unchecked. No measured shift was compared for Te. Measured with Ti alone, in other stacks: about +0.25 V for 1 nm of its oxide (Maeng et al., Applied Physics Letters 96, 082905, 2010).", "limits": "There is no silicon channel, gate metal or fixed charge, and the layer was put at the interface by hand. The potentials have no explicit long-range electrostatics. PET-MAD's energies favour large dipoles more than r²SCAN's do, so it probably exaggerates differences between layers. The slab's free faces can set its gap. The melt's height is fixed by an assumed volume for each oxide, which the added thickness mostly repeats.", "note": "This is one small glass. Its step scatters from glass to glass by 0.6 to 1.2 V, depending on the layer, so only the mean of many is a prediction. A state's shares are as the DFT code divides it among the atoms, and another division would give other shares.", "zero_of_the_shifts": "The blank only adds HfO₂ to HfO₂, which should shift nothing, yet its vacuum step lies 0.26 ± 0.05 V from that of the stack with no layer, for an unknown cause. So the zero of these shifts is unsure by about that much, and those from the blank were mostly more negative than the measured ones.", "threshold_shift_of_all_cells_V": {"mean": -0.373, "standard_error": 0.063, "cells": 126, "mean_from_the_stack_with_no_layer": -0.104}, "r2SCAN": {"vacuum_step_hafnia_less_silica_eV": -0.822, "slab_gap_eV": 3.154, "highest_filled_state_shares": {"O": 0.94, "Si": 0.0, "Hf": 0.05, "Te": 0.0, "Ti": 0.01}, "lowest_empty_state_shares": {"O": 0.2, "Si": 0.0, "Hf": 0.03, "Te": 0.03, "Ti": 0.73}, "threshold_shift_V": -0.738, "largest_force_left_eV_per_angstrom": 0.353, "dopants": {"Te": {"effective_coordination_number": 2.93, "oxygen_bond_angstrom": 1.9, "share_of_its_oxygens_on_Si": 0.0, "share_of_its_oxygens_on_Hf": 0.4}, "Ti": {"effective_coordination_number": 4.21, "oxygen_bond_angstrom": 1.868, "share_of_its_oxygens_on_Si": 0.25, "share_of_its_oxygens_on_Hf": 0.58}}, "Si_O_Si_bridges": 45, "oxygens_on_one_Si": 6, "O_O_bonds": 0}, "structure_from_the_learned_potentials": {"cell_angstrom": [10.5, 10.5, 29.0], "elements": "O O Si O O O O Si Si O O Si O O O Si O O Si Si Si O O Si O O O Si O O Si Si O O O O O Si Si O O O Si Si O O Si O O Si O O O O O O O O O Si O Si Si O O O O Si Si O O Si O Hf O Hf O Hf Hf O O Hf Hf O O O O Hf O O O O O O O Hf O Hf O Hf O Hf O O Hf O O Hf O O O Hf O Hf O O O O O Hf O O O Hf O O O O Hf Hf O Hf Hf Hf O O O Hf O O O O O Hf O O O O Te O Ti Te O O O Ti Ti Ti O O O O Ti O O O O Ti", "tags": "011101000101001110010010000011001100010010101110111010100001101011110111112211121121222211222112111112122111222222221111121112121221121222211222111111111111111111111111", "positions_angstrom": [[2.293, 9.936, 7.103], [7.949, 0.587, 9.838], [5.754, 7.965, 12.117], [1.313, 5.287, 12.66], [10.026, 10.475, 7.308], [9.056, 5.989, 12.025], [7.614, 9.796, 5.999], [3.198, 8.731, 6.509], [0.568, 2.601, 8.576], [2.245, 9.23, 14.523], [9.346, 1.275, 5.211], [5.71, 0.317, 12.282], [1.461, 1.271, 8.584], [9.196, 4.045, 5.343], [5.904, 5.137, 10.484], [6.434, 6.461, 9.68], [6.627, 6.774, 12.825], [6.15, 9.936, 8.155], [1.002, 10.329, 8.003], [6.897, 3.003, 12.49], [3.392, 6.002, 7.385], [3.493, 7.612, 7.662], [8.908, 0.778, 14.726], [0.441, 7.893, 5.708], [5.853, 1.203, 6.193], [0.282, 7.858, 7.35], [1.754, 5.787, 7.451], [6.083, 5.442, 6.65], [7.997, 6.857, 9.865], [5.478, 0.496, 10.665], [0.398, 6.431, 8.161], [9.341, 2.633, 6.132], [7.516, 4.246, 13.337], [3.672, 3.584, 10.61], [2.081, 8.043, 5.436], [0.166, 2.857, 7.034], [4.703, 9.292, 6.027], [2.816, 4.423, 9.547], [6.062, 10.117, 6.539], [10.09, 9.16, 5.127], [2.464, 5.856, 10.196], [6.029, 2.026, 8.654], [2.322, 6.167, 11.789], [9.2, 10.286, 5.903], [0.994, 9.38, 9.391], [1.427, 3.783, 9.17], [0.902, 8.979, 10.964], [9.614, 5.577, 7.565], [1.487, 10.142, 11.926], [4.716, 4.541, 11.414], [9.784, 2.447, 9.539], [6.267, 6.156, 8.093], [3.854, 5.654, 12.243], [4.55, 5.86, 6.184], [1.952, 7.8, 11.672], [10.116, 6.56, 5.197], [7.469, 5.895, 5.877], [5.995, 3.833, 6.654], [8.076, 2.392, 7.112], [6.398, 0.584, 9.337], [6.489, 9.387, 12.417], [9.087, 5.544, 5.988], [8.817, 1.741, 10.618], [3.85, 4.76, 8.355], [4.293, 8.141, 12.762], [3.249, 7.598, 16.437], [5.663, 7.66, 10.493], [9.352, 6.931, 10.727], [6.465, 2.39, 7.136], [7.761, 2.891, 11.13], [0.076, 6.482, 9.735], [7.881, 5.823, 13.165], [6.352, 4.576, 20.102], [8.362, 0.699, 19.737], [4.716, 0.528, 21.863], [8.208, 1.79, 23.442], [2.881, 1.893, 20.043], [1.177, 6.042, 19.704], [3.062, 3.373, 18.672], [6.454, 2.941, 23.871], [1.637, 4.13, 15.398], [4.882, 6.095, 19.824], [9.954, 4.376, 22.34], [9.822, 4.977, 16.419], [4.716, 5.778, 21.858], [9.961, 0.499, 23.816], [1.205, 0.533, 21.859], [4.71, 7.037, 23.439], [1.321, 1.375, 14.712], [8.673, 6.178, 14.539], [9.964, 8.191, 23.869], [8.212, 8.506, 22.056], [4.713, 8.505, 22.051], [6.5, 10.402, 20.089], [9.722, 2.263, 16.841], [4.709, 1.79, 23.442], [7.875, 2.497, 19.094], [3.059, 8.473, 18.426], [10.253, 1.965, 19.549], [6.432, 3.472, 18.164], [8.611, 10.388, 17.866], [1.206, 1.791, 23.441], [4.225, 0.283, 12.952], [1.205, 3.257, 22.05], [1.208, 7.041, 23.436], [1.222, 7.339, 18.021], [3.053, 4.61, 20.229], [0.092, 5.017, 14.435], [6.465, 0.5, 23.814], [4.708, 3.252, 22.047], [2.958, 5.748, 23.801], [9.961, 9.628, 22.343], [8.204, 5.783, 21.859], [2.957, 4.371, 22.337], [8.206, 3.256, 22.052], [1.2, 5.781, 21.856], [3.675, 2.383, 15.862], [4.151, 10.142, 18.007], [8.512, 7.354, 17.772], [10.067, 8.695, 18.244], [2.993, 9.784, 20.241], [2.958, 8.188, 23.867], [4.174, 5.072, 15.28], [4.604, 0.559, 19.685], [9.848, 4.711, 20.14], [6.459, 5.748, 23.815], [9.966, 7.248, 19.854], [6.458, 8.19, 23.873], [9.854, 3.612, 18.311], [6.464, 9.623, 22.345], [8.216, 0.533, 21.861], [1.274, 0.698, 19.704], [8.195, 6.196, 19.771], [6.457, 4.375, 22.342], [0.995, 6.769, 14.7], [9.956, 2.942, 23.869], [2.958, 0.499, 23.81], [8.21, 7.038, 23.443], [2.957, 2.94, 23.867], [4.903, 2.309, 18.682], [9.983, 9.908, 20.131], [1.211, 8.508, 22.045], [9.955, 5.749, 23.811], [2.962, 9.624, 22.342], [6.663, 1.461, 12.976], [8.038, 4.878, 18.086], [6.969, 2.357, 16.574], [6.553, 7.162, 20.138], [3.198, 3.716, 14.482], [6.446, 6.135, 16.24], [2.953, 9.409, 12.92], [2.426, 0.884, 16.188], [9.62, 1.155, 11.892], [10.017, 3.204, 13.707], [9.89, 8.389, 11.227], [8.302, 6.084, 16.514], [8.399, 1.214, 16.437], [1.453, 8.013, 15.759], [1.353, 9.846, 18.202], [1.858, 1.886, 17.718], [4.59, 4.824, 17.996], [1.256, 4.426, 18.404], [4.689, 6.307, 16.664], [10.405, 8.78, 16.255], [5.352, 3.491, 12.433], [2.967, 7.088, 19.928], [4.855, 7.361, 18.215], [10.18, 1.47, 13.65]]}, "structure_after_r2SCAN": {"cell_angstrom": [10.5, 10.5, 29.0], "elements": "O O Si O O O O Si Si O O Si O O O Si O O Si Si Si O O Si O O O Si O O Si Si O O O O O Si Si O O O Si Si O O Si O O Si O O O O O O O O O Si O Si Si O O O O Si Si O O Si O Hf O Hf O Hf Hf O O Hf Hf O O O O Hf O O O O O O O Hf O Hf O Hf O Hf O O Hf O O Hf O O O Hf O Hf O O O O O Hf O O O Hf O O O O Hf Hf O Hf Hf Hf O O O Hf O O O O O Hf O O O O Te O Ti Te O O O Ti Ti Ti O O O O Ti O O O O Ti", "tags": "011101000101001110010010000011001100010010101110111010100001101011110111112211121121222211222112111112122111222222221111121112121221121222211222111111111111111111111111", "positions_angstrom": [[2.293, 9.936, 7.103], [7.99, 0.564, 9.765], [5.898, 7.911, 12.192], [1.299, 5.322, 12.321], [10.026, 10.475, 7.308], [9.026, 5.839, 11.79], [7.614, 9.796, 5.999], [3.198, 8.731, 6.509], [0.568, 2.601, 8.576], [2.441, 9.136, 14.578], [9.346, 1.275, 5.211], [5.815, 0.277, 12.317], [1.461, 1.271, 8.584], [9.196, 4.045, 5.343], [6.028, 5.141, 10.435], [6.519, 6.492, 9.661], [6.804, 6.732, 12.902], [6.15, 9.936, 8.155], [1.002, 10.329, 8.003], [7.04, 2.97, 12.52], [3.392, 6.002, 7.385], [3.493, 7.612, 7.662], [9.589, 0.591, 14.492], [0.441, 7.893, 5.708], [5.853, 1.203, 6.193], [0.282, 7.858, 7.35], [1.754, 5.787, 7.451], [6.083, 5.442, 6.65], [8.071, 6.961, 9.748], [5.571, 0.471, 10.704], [0.398, 6.431, 8.161], [9.341, 2.633, 6.132], [7.73, 4.168, 13.383], [3.742, 3.61, 10.608], [2.081, 8.043, 5.436], [0.166, 2.857, 7.034], [4.703, 9.292, 6.027], [2.842, 4.424, 9.554], [6.062, 10.117, 6.539], [10.09, 9.16, 5.127], [2.583, 5.927, 10.091], [6.029, 2.026, 8.654], [2.432, 6.236, 11.672], [9.2, 10.286, 5.903], [1.01, 9.439, 9.448], [1.455, 3.76, 9.207], [0.92, 9.026, 11.022], [9.614, 5.577, 7.565], [1.408, 10.141, 12.129], [4.833, 4.561, 11.355], [9.75, 2.493, 9.468], [6.267, 6.156, 8.093], [3.935, 5.669, 12.172], [4.55, 5.86, 6.184], [2.105, 7.892, 11.598], [10.116, 6.56, 5.197], [7.469, 5.895, 5.877], [5.995, 3.833, 6.654], [8.076, 2.392, 7.112], [6.423, 0.583, 9.33], [6.603, 9.357, 12.474], [9.087, 5.544, 5.988], [8.875, 1.696, 10.552], [3.85, 4.76, 8.355], [4.42, 8.088, 12.813], [3.833, 7.501, 16.171], [5.775, 7.643, 10.566], [9.394, 6.923, 10.666], [6.465, 2.39, 7.136], [7.849, 2.817, 11.146], [0.148, 6.487, 9.725], [8.091, 5.746, 13.118], [7.036, 4.541, 19.783], [9.029, 0.676, 19.421], [5.375, 0.468, 21.546], [8.867, 1.73, 23.125], [3.514, 1.82, 19.709], [1.832, 5.936, 19.412], [3.712, 3.273, 18.339], [7.113, 2.881, 23.554], [2.058, 4.02, 15.172], [5.505, 6.03, 19.519], [10.614, 4.316, 22.023], [10.407, 5.08, 16.206], [5.375, 5.718, 21.541], [10.62, 0.439, 23.499], [1.864, 0.473, 21.542], [5.369, 6.977, 23.122], [1.964, 1.303, 14.494], [9.172, 6.108, 14.277], [10.623, 8.131, 23.552], [8.871, 8.446, 21.739], [5.372, 8.445, 21.734], [7.164, 10.386, 19.76], [10.351, 2.282, 16.499], [5.368, 1.73, 23.125], [8.539, 2.459, 18.723], [3.714, 8.41, 18.112], [10.895, 1.887, 19.236], [7.085, 3.453, 17.798], [9.311, 10.35, 17.556], [1.865, 1.73, 23.124], [4.322, 0.227, 12.981], [1.864, 3.197, 21.733], [1.867, 6.981, 23.119], [1.841, 7.225, 17.736], [3.723, 4.536, 19.891], [0.502, 4.86, 14.195], [7.124, 0.44, 23.497], [5.367, 3.192, 21.73], [3.617, 5.688, 23.484], [10.62, 9.568, 22.026], [8.863, 5.723, 21.542], [3.616, 4.311, 22.02], [8.865, 3.196, 21.735], [1.859, 5.721, 21.539], [4.213, 2.49, 15.807], [4.82, 10.071, 17.71], [8.87, 7.393, 17.786], [10.615, 8.531, 18.035], [3.597, 9.728, 19.892], [3.618, 8.128, 23.55], [4.667, 5.054, 15.045], [5.262, 0.517, 19.371], [10.498, 4.638, 19.837], [7.118, 5.688, 23.498], [10.626, 7.153, 19.59], [7.118, 8.13, 23.556], [10.471, 3.571, 18.029], [7.123, 9.563, 22.028], [8.875, 0.472, 21.544], [1.916, 0.593, 19.328], [8.751, 6.131, 19.501], [7.116, 4.315, 22.025], [1.765, 6.478, 14.453], [10.615, 2.882, 23.552], [3.618, 0.439, 23.493], [8.869, 6.978, 23.126], [3.616, 2.88, 23.55], [5.596, 2.272, 18.414], [10.642, 9.839, 19.815], [1.87, 8.448, 21.728], [10.614, 5.689, 23.494], [3.621, 9.564, 22.025], [6.727, 1.446, 13.029], [8.659, 4.876, 17.781], [7.596, 2.301, 16.228], [7.127, 7.111, 19.936], [3.662, 3.663, 14.353], [7.102, 6.166, 15.947], [3.063, 9.341, 12.956], [3.096, 0.803, 15.914], [9.772, 1.042, 11.702], [10.568, 2.998, 13.452], [9.955, 8.329, 11.275], [8.981, 6.273, 16.305], [9.051, 1.18, 16.161], [1.908, 7.649, 15.673], [1.916, 9.716, 17.731], [2.443, 1.729, 17.454], [5.268, 4.777, 17.683], [1.905, 4.331, 18.103], [5.334, 6.276, 16.369], [10.605, 8.006, 16.029], [5.535, 3.551, 12.372], [3.604, 7.03, 19.614], [5.507, 7.323, 17.914], [10.764, 1.25, 13.315]]}, "run_times": ["melt and quench of 2 cells with the learned potential PET-MAD, 64 runs (168 atoms): 2,744 to 5,994 s each on 4 vCPUs (AMD EPYC, Intel Xeon).", "r²SCAN relaxation, 128 runs (168 atoms): 97 to 1,153 s each on 16 vCPUs (AMD EPYC, Intel Xeon).", "HSE06 single point, 4 runs (168 atoms): 422 to 689 s each on 16 vCPUs (AMD EPYC, Intel Xeon)."]}